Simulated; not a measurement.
{"formula": "K3LaU2Te6", "space_group": "C2/m", "property": "effective masses", "method": {"name": "r²SCAN+rVV10 without spin–orbit coupling or phonons, as the bare bands' conductivity masses, averaged over each edge's carriers at 300 K", "program": "The DFT code and BoltzTraP2 26.3.1", "known_error": "We have no test on magnets or on bands as narrow as its holes', whose masses depend strongly on the functional, and whose real carriers often hop as small polarons."}, "notes": ["A carrier's mass is the harmonic mean over directions.", "The distance to the next band is the least at one k-point, among the states within 0.1 eV of the edge.", "The masses are averaged over magnetic domains.", "The moments are held in their order, which a real crystal may have lost at 300 K. Another order, even of nearly the same energy, can halve or double a heavy mass.", "Values are capped at 50 mₑ. A heavier mass is only rough, and the interpolation's noise can make it far too light.", "In reality an actinide's 5f bands are much changed by spin–orbit coupling and by correlation, which are left out, so the figures for any edge that is made of them are only a rough guide.", "The remaining notes are on the crystal's structure and ground state.", "A partly filled 5f shell has several states in r²SCAN, and a calculation can end in one that is up to 0.1 eV per atom above the lowest, with another gap and another ranking of the magnetic orders.", "The ground state's moments on uranium are the spins alone, without the orbital moments that spin–orbit coupling brings. The real moments on uranium, and their order, may be quite different, or they may vanish.", "With moments on an open 5f shell, the gap in r²SCAN+rVV10 was typically one to two thirds of HSE06's in our tests, both without spin–orbit coupling, which may narrow them.", "With spin–orbit coupling a gap in r²SCAN+rVV10 is usually too narrow, so it needn't be nearer the real one than the gap without.", "r²SCAN+rVV10 can choose the wrong magnetic order, or give one to a crystal that really has none."], "caution": "Some of these results are doubtful; see the notes after them.", "values": {"electron_mass_mₑ": 0.53, "electron_masses_by_direction_mₑ": {"along b": 0.44, "at 6° from the normal to the bc plane": 0.5, "at 6° from c": 0.72}, "electron_density_of_states_mass_mₑ": 1.2, "effective_density_of_conduction_states_at_300_K_per_cm3": 3.3e+19, "distance_to_the_next_conduction_band_of_its_spin_eV": 0.0, "hole_mass_mₑ": 41, "hole_masses_by_direction_mₑ": {"at 12° from a": 29, "along b": 33, "at 12° from the normal to the ab plane": "over 50"}, "hole_density_of_states_mass_mₑ": 16, "effective_density_of_valence_states_at_300_K_per_cm3": 1.6e+21, "distance_to_the_next_valence_band_of_its_spin_eV": 0.0}, "structure": {"cell": {"a": 8.006, "b": 13.86, "c": 8.525, "beta": 108.24}, "sites": [["K", "2a", 0, 0, 0], ["K", "4g", 0, 0.3348, 0], ["La", "2d", 0, 0.5, 0.5], ["U", "4h", 0, 0.1667, 0.5], ["Te", "4i", 0.2351, 0, 0.7186], ["Te", "8j", 0.2419, 0.3312, 0.719]], "relaxed_in": "r²SCAN+rVV10", "starting_structure": "a calculated one from the Alexandria database"}, "ground_state": {"method": "r²SCAN+rVV10", "program": "dft", "energy_above_hull_meV_per_atom": 0, "magnetic_order": "antiferromagnetic"}, "notes_on_the_results": {"notes": ["Two bands of one spin meet at the conduction bottom, to within 5 meV.", "Holes: 28.9 mₑ at 12° from a, 33.0 along b and 130 at 12° from the normal to the ab plane, with a harmonic mean of 41.3. Their density-of-states mass, with all bands and valleys, is 16.2 mₑ. At the edge's own wavevector, the next band of its spin lies 0.02 eV lower. Among the states within 0.1 eV of the edge, that vertical distance falls to zero.", "The gap of these bands, 0.57 eV, is well under HSE06's, 1.37, so their edges may be other states than the real ones, or have other shapes.", "The magnetic cell is twice as large as the crystal's primitive cell. That folds the bands, so the next band can be the same one, brought from another wavevector.", "A check of the slopes at some points suggests that the interpolation makes the holes about 9% too heavy.", "The remaining notes are on the crystal's structure and ground state.", "The ground state's band edges weren't searched for again with spin–orbit coupling, so its gap with that may be too wide."]}, "run_times": {"this_property": ["r²SCAN+rVV10 single point with band energies, 7 runs (24 atoms, 64 k-points, spin-polarised): from 4.4 min (bands at 1 k-point) to 13 min (bands at 268 k-points) on 16 vCPUs (Intel Xeon), summing to 68 min.", "BoltzTraP2, band interpolation and Boltzmann transport (24 atoms, 20 bands, 784 irreducible k-points): 28 s on 4 vCPUs (AMD EPYC).", "Together these used 18 vCPU-hours."]}}